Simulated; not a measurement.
{"formula": "CoNb2O6", "space_group": "Pbcn", "property": "lattice thermal conductivity", "of": {"temperature_K": 600}, "method": {"name": "the phonons' Boltzmann equation with three-phonon, four-phonon and isotope scattering but none by spins, and wave-like tunnelling between branches, on forces from r²SCAN+U", "program": "The DFT code, phono3py 4.13 and FourPhonon 1.3, with our own scripts for the force constants", "known_error": "In our test of r²SCAN near 300 K on 7 crystals with such strongly damped phonons, it was typically a factor of 1.4 from the measured value, and mostly too low. None of those was a metal or a magnet, or held hydrogen."}, "notes": ["The conductivity is a mean over directions, for the perfect lattice as it is at 0 K, whether or not that survives to this temperature.", "The force constants were fitted to the forces in 40 randomly displaced supercells, with Born charges found by perturbation theory with PBEsol+U, on the crystal as relaxed in that, with a U of 3.32 eV on Co.", "The forces are those of the ferromagnetic state that was calculated, at 0 K. Heat that the spins carry is left out, and so is their scattering of phonons. That scattering would lower the lattice's part, above all where the spins are disordered. In our test at 300 K, MnF₂, MnO and MnTe, and NiO and Fe₂O₃ with a U, came out at 0.7 to 1.4 times their measured conductivities, but Cr₂O₃ at 3.4 times.", "The strongest bonds set the cubic forces' share, which says little of a loosely held atom.", "The carriers' medians are weighted by the heat that each mode carries, and that of the free path needn't be the product of the other two. These medians follow whichever modes still carry the heat, so more scattering can raise them.", "Branches are counted from the lowest at each wavevector.", "The phonons' mesh has 147 wavevectors, and a listed mode's share of the heat is that of all its equivalent wavevectors together. The modes nearest Γ also stand for the longer waves that the mesh misses, so their shares, and those of the lowest frequencies, depend on the mesh.", "Tunnelling between branches is in the conductivity, and is left out of the shares of the heat and of the medians.", "An element's sites are numbered in the order in which the structure lists them.", "The heat capacity and the diffusivity too are the vibrations' alone.", "Wavevectors q are in the reciprocal axes of the conventional cell.", "The remaining notes are on the crystal's structure and ground state.", "In our tests on oxides, the gap in r²SCAN with a U missed measured ones by 0.5 eV on average, and was about as often too wide as too narrow.", "r²SCAN+U can choose the wrong magnetic order, or give one to a crystal that really has none."], "caution": "Some of these results are doubtful; see the notes after them.", "values": {"conductivity_W_per_m_K": 3.1, "conductivity_by_axis_W_per_m_K": {"a": 2.8, "b": 2.7, "c": 3.8}, "isotopically_pure_conductivity_W_per_m_K": 3.1, "conductivity_in_100_nm_grains_W_per_m_K": 2.7, "conductivity_by_axis_within_one_100_nm_grain_W_per_m_K": {"a": 2.4, "b": 2.3, "c": 3.4}, "frequency_below_which_heat_is_carried_in_100_nm_grains_cm-1": {"50%": 81, "90%": 261}, "percent_of_heat_by_the_lowest_three_branches_in_100_nm_grains": 53, "lattice_thermal_diffusivity_mm2_per_s": 0.92, "isochoric_heat_capacity_MJ_per_m3_K": 3.35, "heat_carriers": {"median_free_path_nm": 13, "median_speed_km_per_s": 3.2, "median_lifetime_ps": 3.6, "percent_of_heat_capacity_that_carries_half_the_heat": 0.66}, "frequency_below_which_heat_is_carried_cm-1": {"50%": 70, "90%": 226}, "percent_of_heat_by_frequency_cm-1": {"0 to 50": 29, "50 to 100": 40, "100 to 150": 12, "150 to 200": 7, "200 to 250": 3, "250 to 300": 2, "300 to 350": 1, "350 to 400": 1, "over 400": 4}, "percent_of_heat_by_branch": {"1": 23, "2": 20, "3": 17, "4": 4, "5": 8, "6": 3, "7 to 108": 25}, "modes_that_carry_the_most_heat": [{"branch": 3, "at": "q = (0, 0, 1/7)", "equivalent_wavevectors": 2, "frequency_cm-1": 65, "speed_km_per_s": 6.3, "lifetime_ps": 6.8, "percent_of_heat": 3.5}, {"branch": 1, "at": "q = (1/3, 1/7, 0)", "equivalent_wavevectors": 4, "frequency_cm-1": 35, "speed_km_per_s": 3.0, "lifetime_ps": 20, "percent_of_heat": 3.5}, {"branch": 3, "at": "q = (1/3, 0, 0)", "equivalent_wavevectors": 2, "frequency_cm-1": 50, "speed_km_per_s": 5.8, "lifetime_ps": 9.2, "percent_of_heat": 3.4}, {"branch": 1, "at": "q = (1/3, 0, 1/7)", "equivalent_wavevectors": 4, "frequency_cm-1": 41, "speed_km_per_s": 3.2, "lifetime_ps": 16, "percent_of_heat": 3.3}, {"branch": 2, "at": "q = (0, 1/7, 0)", "equivalent_wavevectors": 2, "frequency_cm-1": 30, "speed_km_per_s": 3.6, "lifetime_ps": 20, "percent_of_heat": 2.9}, {"branch": 2, "at": "q = (1/3, 0, 0)", "equivalent_wavevectors": 2, "frequency_cm-1": 32, "speed_km_per_s": 3.9, "lifetime_ps": 17, "percent_of_heat": 2.8}, {"branch": 1, "at": "q = (1/3, 1/7, 1/7)", "equivalent_wavevectors": 8, "frequency_cm-1": 49, "speed_km_per_s": 3.2, "lifetime_ps": 7.4, "percent_of_heat": 2.8}, {"branch": 5, "at": "q = (1/3, 0, 1/7)", "equivalent_wavevectors": 4, "frequency_cm-1": 85, "speed_km_per_s": 5.9, "lifetime_ps": 3.6, "percent_of_heat": 2.7}], "heat_capacity_weighted_anharmonic_linewidth_percent_of_frequency": 4.6, "cubic_forces_at_classical_thermal_displacements_percent_of_harmonic": 21, "four_phonon_percent_of_heat_carrying_phonons_scattering": 8, "tunnelling_percent_of_conductivity": 29}, "structure": {"cell": {"a": 14.157, "b": 5.744, "c": 5.046}, "sites": [["Co", "4c", 0, 0.1588, 0.25], ["Nb", "8d", 0.1598, 0.3188, 0.7482], ["O", "8d", 0.0789, 0.1188, 0.907], ["O", "8d", 0.0958, 0.3947, 0.425], ["O", "8d", 0.2445, 0.3753, 0.0773]], "relaxed_in": "r²SCAN+U (U = 2.3 eV on Co)", "starting_structure": "a measured one from the Crystallography Open Database"}, "ground_state": {"method": "r²SCAN+U", "program": "dft", "energy_above_hull_meV_per_atom": 0, "magnetic_order": "ferromagnetic", "kind_of_order_is_decided_in_this_method": false}, "notes_on_the_results": {"notes": ["Those differ slightly, which adds to the error of any difference between the runs, and can by itself fail a check.", "The conductivity would be 7% higher without four-phonon scattering, and unchanged in the relaxation-time approximation.", "Our own correction for the longest sound waves, which phono3py's mesh samples poorly, gives 12% of the conductivity.", "The grains' walls are taken to scatter every phonon. The conductivity in grains includes 0.90 W/(m K) of tunnelling, which was calculated again with the walls' scattering added to the modes' widths. The values by axis within one grain include tunnelling.", "Tunnelling isn't calculated again for the mean values without four-phonon scattering and with one isotope of each element, but is held at 0.90 W/(m K).", "By the fitted force constants, the lowest optical mode at Γ is 76 cm⁻¹, moving the atoms mostly along b, with 76% of its kinetic energy on Nb and 24% on O (12% on O3); and the lowest mode of the waves that double the cell, at q = (1/2, 0, 0), is 42 cm⁻¹, moving the atoms mostly along b, with 57% of its kinetic energy on Nb, 27% on O and 16% on Co. A mode can be low because its atoms are heavy, so these shares needn't show which atom is held most loosely.", "At 600 K its phonons are strongly damped. Heat then also shifts their frequencies, which is left out, and can change the value by a third or more.", "A separate calculation of its harmonic spectrum, by frozen waves, found no imaginary mode at its own wavevectors.", "The remaining notes are on the crystal's structure and ground state.", "The magnetic order is undecided, since the lowest states are too close to rank with confidence.", "The gap depends on the order: in r²SCAN+U and on the same k-points, another state, with opposed spins and no net moment, has a gap that is 0.14 eV wider."]}, "run_times": {"this_property": ["Drawing of randomly displaced supercells: 3 s on 4 vCPUs (AMD EPYC).", "r²SCAN+U single point, with its SCF unconverged, 13 runs (spin-polarised): from 9.1 min (108 atoms, 4 k-points) to 51 min (144 atoms, 6 k-points) on 16 vCPUs (AMD EPYC), summing to 6.1 h.", "r²SCAN+U single point, 13 runs (spin-polarised): from 15 min (108 atoms, 4 k-points) to 92 min (180 atoms, 3 k-points) on 32 vCPUs, summing to 10 h.", "r²SCAN+U single point, 31 runs (spin-polarised): from 87 s (144 atoms, 2 k-points) to 20 min (180 atoms, 6 k-points) on 16 vCPUs (AMD EPYC), summing to 3.2 h.", "PBEsol+U single point, 2 runs (36 atoms, 24 k-points, spin-polarised): 39 s each on 4 vCPUs.", "PBEsol+U single point (36 atoms, 100 k-points, spin-polarised): 19 s on 16 vCPUs (AMD EPYC).", "PBEsol+U search for the lowest filling of the orbitals (36 atoms, 9 k-points, spin-polarised, light settings): 5.8 min on 4 vCPUs (AMD EPYC).", "PBEsol+U relaxation (36 atoms, 24 k-points, spin-polarised, 7 steps): 22 s on 16 vCPUs (AMD EPYC).", "PBEsol+U single point with band energies, 3 runs (36 atoms, 100 k-points, spin-polarised): from 34 s (bands at 49 k-points) to 3.0 min (bands at 7 k-points) on 16 vCPUs, summing to 4.1 min.", "PBEsol+U DFPT permittivity and Born charges with their ground state (36 atoms, 40 k-points, 160-point k-mesh for the field's response in a reduced basis, spin-polarised): 11 min on 16 vCPUs (AMD EPYC).", "phono3py and FourPhonon, phonon Boltzmann transport with three-phonon scattering and randomly sampled four-phonon processes, after a fit of force constants to given forces (36 atoms, 147 three-phonon q-points): 8.6 min on 16 vCPUs (AMD EPYC).", "Together these used 487 vCPU-hours."]}}